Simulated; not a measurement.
{"defect": "W in place of Si", "place": "1.4 Å into the amorphous Si₄O₅N₂ from interface 2, Si(001) under Si₄O₅N₂", "stack": "Si₄O₅N₂ on Si(001)", "series": ["an impurity on one Si site of amorphous Si₄O₅N₂ (at atom Si168) in a stack of Si₄O₅N₂ on Si(001), by its element"], "model": "The clean cell has 236 atoms and is 11.5 × 11.5 Å in the plane. It repeats 18 Å of Si and 11 Å of amorphous Si₄O₅N₂, with no vacuum. In the plane the Si has r²SCAN's lattice constant (a = 5.444 Å). The film is one small, fully bonded network of about 2.4 g/cm³, which stands in for the glass. The channel's atoms with one, two and three bonds to O or N number 4, 4 and 1 at interface 1, and 4, 5 and 3 at interface 2. The cell is one of 48 networks that were annealed by switching bonds under a model of springs, with six H atoms on chosen sorts of site. The learned potential PET-MAD relaxed the lowest, and r²SCAN chose among eight for a low energy, a clean gap, a small field in the channel and a usual density. The cell was aged until 47 anneals and pushes with PET-MAD proposed nothing that r²SCAN put 0.01 eV lower. r²SCAN then relaxed its atoms and its period. A real interface has many local structures, and this is only one.", "method": "Plane-wave PAW DFT in our DFT code, with waves that fade out about a cutoff of 510 eV and end at 561, the one k-point (¼, ¼, ¼) and 0.01 eV of Gaussian smearing. The meta-GGA r²SCAN and the screened hybrid HSE06 each relaxed all the atoms, at a fixed lattice. The learned potential PET-MAD, which knows no charge, relaxed 88 starts near this site and proposed 22 forms. Rough neutral single points, and then the relaxed states' orbitals, suggested which charges could be stable with the Fermi level between about -1.6 and 2.7 eV on HSE06's scale below. No charge past ±4 was tried, nor past ±2 in a cell that differs from the clean one only by an O atom or an added H. r²SCAN relaxed the likeliest forms, and some that were built by rule, with the charge +3, +2, +1, 0, −1, −2, −3 or −4. In each charge that it held, it also relaxed any new form among the lowest two that another learned potential found from those forms and 32 or more distortions. That search had two rounds, whose starts and forms are counted together, repeats included. The second had more and other distortions, and handed up to twice as many forms to r²SCAN. HSE06 relaxed the lowest of them and further starts, with the charge +2, +1, 0, −1, −2 or −3. Each charge's lowest state was then solved again, in every functional, with a free spin and a search for lower electronic states. A charge counts only if it stays at the defect. Its periodic images are removed by this study's own solution of Komsa and Pasquarello's model, with a Gaussian charge and a fitted dipole between layers of calculated permittivity, lined up at the far atoms. As a check, HSE06 relaxed each state again in a cell of twice the area, without that search. A layer's band edges are calculated apart, in the same functional on a k-mesh, and lined up by the potential at its inner atoms. They are the bulk material's, and lack a thin layer's confinement, though a monolayer's are those of the lone sheet. A crystal's have r²SCAN's shift from spin–orbit coupling, which nothing else has, and a glass's lie in the tails of its bands. No energy has vibrations or temperature.", "known_errors": "Against 10 measured levels of dangling bonds at Si and SiC under SiO₂, HSE06 was 0.58 eV off on average (28% of the gap). That failed our check, as it did no better between like cases than predicting no change. On Si its +1/0 levels were on average 0.31 eV too low (28%), and its 0/−1 levels 0.13 eV too high (12%). On SiC those of a C adatom over a second-layer C, which may not be the measured centre, were 2.01 eV too high (62%). Against 46 measured levels of main-group defects in bulk crystals, placed in the middle of such stacks' channels, HSE06 gave a value for 43, and was 0.13 eV off on average (7% of the gap). That missed our marks, but beat predicting no change between like cases. Against 24 measured levels of transition metals placed likewise, HSE06 was 0.18 eV off on average (13% of the gap). That passed our check. Against 9 measured levels in insulators, which are less surely assigned, HSE06 gave a value for 7, and was 0.54 eV off on average (8% of the insulator's calculated gap), mostly too low. That missed our marks, but beat predicting no change between like cases. Against 36 measured valence offsets at insulators, HSE06 was 0.73 eV off on average (36% of their size), mostly too low. That missed our marks, but beat predicting no change between like cases. HSE06's isotropic hyperfine couplings were a median of 22% from 9 measured ones. That missed our marks, but beat predicting no change between like cases. A 4×4 k-mesh moved r²SCAN's formation energies of seven defects by up to 0.03 eV (about 1%) in a stack on Si that is 12 Å wide, and a Si vacancy's by 0.18 eV (about 5%) in one of 11 Å. The search for forms had one round unless the method says two, and it can miss a lower one, above all in a glass. After one round, a harder search put some charge over 0.1 eV lower in r²SCAN in 18 of 70 random defects, by 0.55 eV on average (19% of those formation energies) and up to 1.3. After two, a third round did so in 8 of 50 others, by 0.47 eV on average (23% of those formation energies) and up to 1.0. A state with fewer than two unpaired electrons had our DFT code's light search for lower electronic states, and its standard one lowered none of 180 such states. In 139 defects, VASP's r²SCAN levels on the same structures differed by 0.02 eV on average (0.8% of the first layer's HSE06 gap).", "notes": ["In HSE06 these atoms have left their sites in the clean stack, by up to 2.0 Å: in charge +2, −1 and −2, O225. The energies and levels of such a charge include that rearrangement.", "In HSE06's charge −1 and −2 the defect's rebonding has left Si16 short of a bond, about 7 Å away and 2.0 Å into the Si from interface 2, Si(001) under Si₄O₅N₂. A carrier on such an atom counts as staying at the defect, but the place given and the model of the images don't follow it there. ", "The defect may have further levels in its own layer's wider gap, since a charge whose orbital lies in the bands of Si can't be kept on it here.", "At a level outside the gap of Si, one of the two charges would in time give its carrier to those bands. It stays at the defect here, since this thin cell's gap is wider or its own atoms hold it."], "conventions": "Edges, levels and orbitals count from each functional's own valence edge of Si, where that layer comes nearest to the defect. A formation energy has the Fermi level there, and exchanges atoms with bcc W and Si. A solid element has its r²SCAN structure, a dense k-mesh, and no spin unless it's Cr, Mn, Fe, Co or Ni. A hybrid's energy for a metal is a doubtful zero, as the program often warned there of an unstable state, and its search lowered Co and Ni by 0.1 to 0.3 eV an atom. Atoms keep their numbers in the clean stack. The near atoms' places count from the defect's centre, with z across the layers. Each is at its periodic image nearest that, so a bond may cross the cell's edge. An IAO charge is an atom's charge in our DFT code's intrinsic atomic orbitals. A distortion includes any shift of whole layers against each other, which so small a cell can exaggerate.", "the_site_in_the_clean_stack_in_HSE06": {"atoms": [{"atom": "Si168", "bonds_angstrom": ["O 1.595", "O 1.607", "O 1.609", "N 1.722"], "bond_angles_degrees": [102.7, 105.7, 108.7, 110.3, 113.8, 115.6], "iao_charge": 1.76}]}, "band_edges_eV": {"HSE06": {"Si": {"valence": 0.0, "conduction": 1.13}, "amorphous Si₄O₅N₂": {"valence": -2.26, "conduction": 3.75}}, "HISS": {"Si": {"valence": 0.0, "conduction": 1.41}, "amorphous Si₄O₅N₂": {"valence": -2.59, "conduction": 4.27}}, "TASK": {"Si": {"valence": 0.0, "conduction": 1.0}, "amorphous Si₄O₅N₂": {"valence": -2.18, "conduction": 4.45}}, "r²SCAN": {"Si": {"valence": 0.0, "conduction": 0.76}, "amorphous Si₄O₅N₂": {"valence": -1.85, "conduction": 3.18}}, "G₀W₀ from HSE06, in the bulk crystal, on HSE06's scale, with no like correction to the defect's levels": {"known_error": "G₀W₀'s edges aren't shown to be better than the hybrids'. It has no vertex terms or vibrations, its gap of Si is 1.41 eV, or 26% over the 1.12 measured at room temperature, and a start from r²SCAN made seven crystals' gaps 6 to 15% narrower.", "Si": {"valence": -0.55, "conduction": 0.86}}}, "lowest held charges as the Fermi level rises through the gap of Si": {"HSE06": ["+1", "0", "−1"], "HISS": ["+1", "0", "−1"], "TASK": ["+1", "0", "−1"], "r²SCAN": ["+1", "0", "−1"]}, "charge_transition_levels": [{"charges": "+2/+1", "eV": {"HSE06": -0.65, "HISS": -0.69, "TASK": -0.93, "r²SCAN": -0.68}, "against Si": {"under the valence edge": ["HSE06", "HISS", "TASK", "r²SCAN"]}, "in_HSE06": {"both_charges_can_be_the_lowest": true, "mass_weighted_distortion_angstrom_root_u": 11.7, "note": "The two charges differ in their bonds, so the distortion and any relaxation energy include that rebonding, which may have a barrier.", "from the edges of Si, eV": {"over_valence": -0.65, "under_conduction": 1.78}, "from the edges of amorphous Si₄O₅N₂, eV": {"over_valence": 1.6, "under_conduction": 4.4}, "at the fixed atoms of charge +2": {"vertical_level_eV": 0.09, "relaxation_energy_eV": 0.74}, "eV in a cell of twice the area": -0.67}}, {"charges": "+1/0", "eV": {"HSE06": 0.65, "HISS": 0.86, "TASK": 0.35, "r²SCAN": 0.36}, "against Si": {"in the gap": ["HSE06", "HISS", "TASK", "r²SCAN"]}, "in_HSE06": {"both_charges_can_be_the_lowest": true, "mass_weighted_distortion_angstrom_root_u": 3.7, "from the edges of Si, eV": {"over_valence": 0.65, "under_conduction": 0.48}, "from the edges of amorphous Si₄O₅N₂, eV": {"over_valence": 2.91, "under_conduction": 3.1}, "at the fixed atoms of charge +1": {"vertical_level_eV": 1.23, "relaxation_energy_eV": 0.58}, "at the fixed atoms of charge 0": {"vertical_level_eV": -0.11, "relaxation_energy_eV": 0.76}, "eV in a cell of twice the area": 0.61}}, {"charges": "0/−1", "eV": {"HSE06": 0.7, "HISS": 0.94, "TASK": 0.55, "r²SCAN": 0.4}, "against Si": {"in the gap": ["HSE06", "HISS", "TASK", "r²SCAN"]}, "in_HSE06": {"both_charges_can_be_the_lowest": true, "mass_weighted_distortion_angstrom_root_u": 9.5, "note": "The two charges differ in their bonds, so the distortion and any relaxation energy include that rebonding, which may have a barrier.", "from the edges of Si, eV": {"over_valence": 0.7, "under_conduction": 0.43}, "from the edges of amorphous Si₄O₅N₂, eV": {"over_valence": 2.96, "under_conduction": 3.05}, "eV in a cell of twice the area": 0.75}}, {"charges": "−1/−2", "eV": {"HSE06": 1.54, "HISS": 1.71, "TASK": 1.21, "r²SCAN": 1.16}, "against Si": {"over the conduction edge": ["HSE06", "HISS", "TASK", "r²SCAN"]}, "in_HSE06": {"both_charges_can_be_the_lowest": true, "mass_weighted_distortion_angstrom_root_u": 1.8, "from the edges of Si, eV": {"over_valence": 1.54, "under_conduction": -0.42}, "from the edges of amorphous Si₄O₅N₂, eV": {"over_valence": 3.8, "under_conduction": 2.2}, "at the fixed atoms of charge −2": {"vertical_level_eV": 1.05, "relaxation_energy_eV": 0.5}, "eV in a cell of twice the area": 1.51}}], "U = E(q+1) + E(q−1) − 2E(q), in eV, by q": {"+1": {"HSE06": 1.3, "HISS": 1.55, "TASK": 1.27, "r²SCAN": 1.03}, "0": {"HSE06": 0.05, "HISS": 0.08, "TASK": 0.21, "r²SCAN": 0.04}, "−1": {"HSE06": 0.84, "HISS": 0.78, "TASK": 0.66, "r²SCAN": 0.76}}, "charge_states": [{"charge": "+2", "formation_energy_eV": {"HSE06": 5.33, "HISS": 5.46, "r²SCAN": 5.43}, "in_HSE06": {"net_spin_moment_mu_B": 0, "atoms": [{"atom": "W237", "bonds_angstrom": {"O201": 1.755, "O210": 1.807, "N133": 1.883, "O225": 2.207}, "bond_angles_degrees": [85.6, 88.8, 104.8, 105.4, 114.1, 156.4], "iao_charge": 1.66}, {"atom": "Si1", "bonds_angstrom": {"N142": 1.697, "O225": 1.706, "Si13": 2.349}, "bond_angles_degrees": [109.1, 112.5, 120.3], "iao_charge": 0.82, "iao_charge_in_the_clean_stack": 0.99}, {"atom": "Si11", "bonds_angstrom": {"O225": 1.761, "Si2": 2.321, "Si20": 2.367, "Si23": 2.399}, "bond_angles_degrees": [97.7, 100.9, 105.7, 112.5, 117.2, 122.8], "iao_charge": 0.47, "iao_charge_in_the_clean_stack": -0.09}], "new_bonds_angstrom": {"Si11–O225": 1.76, "N133–W237": 1.88, "O201–W237": 1.75, "O210–W237": 1.81, "O225–W237": 2.21}, "broken_bonds_angstrom": {"Si1–Si11": 3.13}, "largest_move_of_a_host_atom_angstrom": {"within 5 Å": 1.87, "beyond": 0.18}, "localised_orbitals": [{"eV": -0.03, "spin": "both", "filling": 0.0, "share_on_the_near_atoms": 0.88, "largest_shares": {"W237": 0.47, "O201": 0.13, "N133": 0.07}}, {"eV": 0.04, "spin": "both", "filling": 0.0, "share_on_the_near_atoms": 0.93, "largest_shares": {"W237": 0.56, "O210": 0.12, "O201": 0.09}}, {"eV": 0.87, "spin": "both", "filling": 0.0, "share_on_the_near_atoms": 0.64, "largest_shares": {"W237": 0.28, "Si1": 0.12, "N133": 0.07, "O210": 0.06}}], "included_correction_for_periodic_images_eV": 0.43, "near_atoms_angstrom": {"W237": [0.25, 0.13, 0.16], "O210": [-0.02, -0.85, -1.34], "O201": [-1.15, -0.2, 1.17], "N133": [0.38, 1.91, -0.42], "O225": [1.25, 0.72, 2.04], "Si1": [1.98, -0.8, 1.78], "O228": [2.62, 0.89, -0.96], "Si159": [1.72, 2.15, -1.52], "Si152": [-0.7, -1.85, -2.53], "Si172": [-0.81, 3.15, -0.04], "Si7": [-2.58, -0.25, 2.12], "N123": [-2.36, 2.7, -0.54], "O236": [-1.95, -2.53, -1.77], "O233": [-0.89, 3.3, 1.56], "N142": [3.54, -0.67, 1.13], "O193": [-3.69, -0.08, 0.93], "Si181": [3.77, -0.24, -0.54], "Si11": [1.37, 1.79, 3.43], "Si13": [1.57, -2.17, 3.64], "Si2": [1.99, 3.78, 2.41], "Si20": [-0.5, 1.62, 4.87], "Si23": [3.3, 1.54, 4.84]}}, "change of HSE06's formation energy in a cell of twice the area, eV": -0.01, "higher_forms_without_the_electronic_search": {"HSE06": [{"eV_higher": 0.23, "net_spin_moment_mu_B": 0, "new_bonds_angstrom": {"N133–W237": 1.84, "O201–W237": 1.74, "O210–W237": 1.78, "O225–W237": 1.76}}], "r²SCAN": [{"eV_higher": 0.18, "net_spin_moment_mu_B": 0, "new_bonds_angstrom": {"N133–W237": 1.89, "O201–W237": 1.78, "O210–W237": 1.81, "O225–W237": 1.8}}]}}, {"charge": "+1", "formation_energy_eV": {"HSE06": 4.67, "HISS": 4.77, "r²SCAN": 4.75}, "in_HSE06": {"net_spin_moment_mu_B": 1, "atoms": [{"atom": "W237", "bonds_angstrom": {"O201": 1.8, "O225": 1.818, "O210": 1.824, "N133": 1.907}, "bond_angles_degrees": [92.5, 100.1, 100.5, 105.4, 122.4, 138.4], "iao_charge": 1.75}], "new_bonds_angstrom": {"N133–W237": 1.91, "O201–W237": 1.8, "O210–W237": 1.82, "O225–W237": 1.82}, "largest_move_of_a_host_atom_angstrom": {"within 5 Å": 0.5, "beyond": 0.14}, "hirshfeld_spins": {"W237": 0.75}, "hyperfine_couplings_MHz": [{"atom": "W237", "isotope": "W-183", "isotropic": 309.4, "principal_values": [269.7, 305.7, 352.7]}, {"atom": "O225", "isotope": "O-17", "isotropic": 0.5, "principal_values": [-17.5, 9.0, 10.0]}, {"atom": "Si159", "isotope": "Si-29", "isotropic": -14.9, "principal_values": [-17.5, -13.9, -13.4]}, {"atom": "O201", "isotope": "O-17", "isotropic": 1.3, "principal_values": [-14.6, 7.5, 11.0]}], "localised_orbitals": [{"eV": 1.08, "spin": "up", "filling": 0.0, "share_on_the_near_atoms": 0.73, "largest_shares": {"W237": 0.4, "O201": 0.09, "O225": 0.06}}, {"eV": 1.22, "spin": "down", "filling": 0.0, "share_on_the_near_atoms": 0.44, "largest_shares": {"W237": 0.23, "O201": 0.04, "O225": 0.04}}, {"eV": 1.27, "spin": "down", "filling": 0.0, "share_on_the_near_atoms": 0.8, "largest_shares": {"W237": 0.48}}], "included_correction_for_periodic_images_eV": 0.13, "near_atoms_angstrom": {"W237": [-0.1, 0.09, -0.1], "O225": [0.99, -0.97, 0.89], "O201": [-1.25, 0.31, 1.27], "O210": [-0.04, -0.79, -1.69], "N133": [0.32, 1.9, -0.5], "Si1": [2.03, -0.53, 2.15], "O228": [2.75, 1.0, -1.02], "Si159": [1.71, 2.14, -1.53], "Si172": [-0.79, 3.16, -0.04], "Si7": [-2.58, -0.13, 2.17], "Si152": [-0.75, -1.89, -2.7], "N123": [-2.35, 2.73, -0.54], "O236": [-1.98, -2.52, -1.87], "N142": [3.51, -0.49, 1.25], "Si181": [3.74, -0.17, -0.45], "O233": [-0.88, 3.34, 1.56], "O193": [-3.71, -0.07, 0.98]}}, "change of HSE06's formation energy in a cell of twice the area, eV": -0.03, "higher_forms_without_the_electronic_search": {"HSE06": [{"eV_higher": 0.04, "net_spin_moment_mu_B": 1, "new_bonds_angstrom": {"Si1–W237": 2.5, "Si11–O225": 1.7, "N133–W237": 1.92, "O201–W237": 1.8, "O210–W237": 1.86, "O225–W237": 2.4}, "broken_bonds_angstrom": {"Si1–Si11": 3.13}}], "r²SCAN": [{"eV_higher": 0.05, "net_spin_moment_mu_B": 1, "new_bonds_angstrom": {"Si1–W237": 2.49, "Si11–O225": 1.71, "N133–W237": 1.93, "O201–W237": 1.81, "O210–W237": 1.86, "O225–W237": 2.34}, "broken_bonds_angstrom": {"Si1–Si11": 3.13}}, {"eV_higher": 0.16, "net_spin_moment_mu_B": 1, "new_bonds_angstrom": {"Si1–W237": 2.55, "Si13–O225": 1.66, "N133–W237": 1.88, "O201–W237": 1.79, "O210–W237": 1.86}, "broken_bonds_angstrom": {"Si1–Si13": 3.11}}, {"eV_higher": 0.39, "net_spin_moment_mu_B": 1, "new_bonds_angstrom": {"N133–W237": 1.91, "O201–W237": 1.82, "O210–W237": 1.82, "O225–W237": 1.8}}]}}, {"charge": "0", "formation_energy_eV": {"HSE06": 5.32, "HISS": 5.63, "r²SCAN": 5.11}, "in_HSE06": {"net_spin_moment_mu_B": 0, "atoms": [{"atom": "W237", "bonds_angstrom": {"O201": 1.823, "O210": 1.865, "O225": 1.87, "N133": 1.959}, "bond_angles_degrees": [91.9, 94.9, 97.1, 100.2, 139.7, 143.8], "iao_charge": 1.39}], "new_bonds_angstrom": {"N133–W237": 1.96, "O201–W237": 1.82, "O210–W237": 1.87, "O225–W237": 1.87}, "largest_move_of_a_host_atom_angstrom": {"within 5 Å": 0.8, "beyond": 0.19}, "localised_orbitals": [{"eV": 0.0, "spin": "both", "filling": 1.0, "share_on_the_near_atoms": 0.77, "largest_shares": {"W237": 0.5}}], "included_correction_for_periodic_images_eV": 0.0, "near_atoms_angstrom": {"W237": [0.0, 0.0, 0.0], "O201": [-1.18, 0.34, 1.34], "O210": [0.2, -0.85, -1.65], "O225": [0.82, -1.36, 0.98], "N133": [0.31, 1.86, -0.53], "Si1": [1.9, -0.58, 2.01], "Si159": [1.69, 2.14, -1.53], "O228": [2.81, 1.04, -1.11], "Si172": [-0.77, 3.1, -0.06], "Si152": [-0.65, -1.84, -2.62], "Si7": [-2.54, -0.12, 2.15], "O236": [-1.89, -2.5, -1.8], "N123": [-2.35, 2.74, -0.54], "N142": [3.44, -0.5, 1.19], "Si181": [3.73, -0.15, -0.49], "O233": [-0.87, 3.33, 1.55], "O193": [-3.72, -0.07, 1.01]}}, "change of HSE06's formation energy in a cell of twice the area, eV": -0.06, "higher_forms_without_the_electronic_search": {"HSE06": [{"eV_higher": 0.31, "net_spin_moment_mu_B": 0, "new_bonds_angstrom": {"Si1–W237": 2.66, "Si9–O225": 1.68, "N133–W237": 1.97, "O201–W237": 1.78, "O210–W237": 1.87, "O225–W237": 1.86}, "broken_bonds_angstrom": {"Si1–O225": 3.07, "Si9–Si16": 3.46}}], "r²SCAN": [{"eV_higher": 0.13, "net_spin_moment_mu_B": 0, "new_bonds_angstrom": {"Si1–W237": 2.63, "Si9–O225": 1.67, "N133–W237": 1.99, "O201–W237": 1.79, "O210–W237": 1.88, "O225–W237": 1.88}, "broken_bonds_angstrom": {"Si1–O225": 3.1, "Si9–Si16": 3.49}}, {"eV_higher": 0.2, "net_spin_moment_mu_B": 0, "new_bonds_angstrom": {"Si1–W237": 2.5, "Si7–O225": 1.6, "Si18–O225": 1.65, "N133–W237": 1.98, "O201–W237": 1.82, "O210–W237": 1.86}, "broken_bonds_angstrom": {"Si1–O225": 4.5, "Si7–Si18": 3.07}}, {"eV_higher": 0.2, "net_spin_moment_mu_B": 2, "new_bonds_angstrom": {"N133–W237": 1.97, "O201–W237": 1.9, "O210–W237": 1.85, "O225–W237": 1.89}}, {"eV_higher": 0.41, "net_spin_moment_mu_B": 0, "new_bonds_angstrom": {"Si1–W237": 2.46, "Si13–O225": 1.64, "N133–W237": 1.91, "O201–W237": 1.83, "O210–W237": 1.9}, "broken_bonds_angstrom": {"Si1–Si13": 3.14}}]}}, {"charge": "−1", "formation_energy_eV": {"HSE06": 6.02, "HISS": 6.57, "r²SCAN": 5.51}, "in_HSE06": {"net_spin_moment_mu_B": 1, "atoms": [{"atom": "W237", "bonds_angstrom": {"O201": 1.808, "O210": 1.878, "O225": 1.933, "N133": 2.058, "Si1": 2.587}, "iao_charge": 1.52}, {"atom": "Si1", "bonds_angstrom": {"N142": 1.76, "Si13": 2.406, "Si11": 2.436, "W237": 2.587}, "bond_angles_degrees": [99.4, 105.5, 109.2, 110.2, 115.7, 116.8], "iao_charge": 0.38, "iao_charge_in_the_clean_stack": 0.99}, {"atom": "O225", "bonds_angstrom": {"Si9": 1.616, "W237": 1.933}, "bond_angles_degrees": [169.4], "iao_charge": -0.87, "iao_charge_in_the_clean_stack": -0.9}, {"atom": "Si9", "bonds_angstrom": {"O225": 1.616, "O226": 1.618, "O219": 1.642, "Si18": 2.419}, "bond_angles_degrees": [96.1, 104.4, 105.9, 107.1, 116.9, 123.9], "iao_charge": 1.43, "iao_charge_in_the_clean_stack": 1.1}, {"atom": "Si16", "bonds_angstrom": {"Si8": 2.345, "Si24": 2.357, "Si19": 2.366}, "bond_angles_degrees": [97.1, 99.7, 100.1], "iao_charge": -0.3, "iao_charge_in_the_clean_stack": -0.11}], "new_bonds_angstrom": {"Si1–W237": 2.59, "Si9–O225": 1.62, "N133–W237": 2.06, "O201–W237": 1.81, "O210–W237": 1.88, "O225–W237": 1.93}, "broken_bonds_angstrom": {"Si1–O225": 3.05, "Si9–Si16": 3.48}, "largest_move_of_a_host_atom_angstrom": {"within 5 Å": 1.94, "beyond": 0.24}, "hirshfeld_spins": {"W237": 0.76}, "hyperfine_couplings_MHz": [{"atom": "W237", "isotope": "W-183", "isotropic": -48.1, "principal_values": [-108.5, -31.9, -3.8]}, {"atom": "O225", "isotope": "O-17", "isotropic": -5.4, "principal_values": [-35.3, 7.9, 11.1]}, {"atom": "Si172", "isotope": "Si-29", "isotropic": -13.0, "principal_values": [-16.4, -11.7, -11.0]}, {"atom": "Si159", "isotope": "Si-29", "isotropic": -13.6, "principal_values": [-16.2, -12.7, -12.0]}], "localised_orbitals": [{"eV": 0.02, "spin": "up", "filling": 1.0, "share_on_the_near_atoms": 0.83, "largest_shares": {"W237": 0.48, "N133": 0.11, "O225": 0.11}}, {"eV": 1.95, "spin": "up", "filling": 0.0, "share_on_the_near_atoms": 0.4, "largest_shares": {"W237": 0.21, "O201": 0.05, "Si1": 0.04}}], "included_correction_for_periodic_images_eV": 0.01, "near_atoms_angstrom": {"W237": [0.02, -0.12, 0.16], "O210": [0.1, -0.78, -1.6], "O201": [-1.22, 0.48, 1.34], "N133": [0.34, 1.84, -0.38], "O225": [-0.42, -1.91, 0.73], "Si1": [1.86, -0.31, 1.96], "Si159": [1.65, 2.12, -1.45], "O228": [2.8, 1.02, -1.1], "Si172": [-0.76, 3.1, 0.0], "Si152": [-0.63, -1.8, -2.64], "Si7": [-2.55, -0.07, 2.19], "N123": [-2.35, 2.73, -0.5], "N142": [3.44, -0.45, 1.19], "Si9": [-1.01, -3.28, 1.36], "O236": [-1.94, -2.5, -1.98], "Si181": [3.75, -0.14, -0.5], "O193": [-3.72, -0.06, 1.01], "O233": [-0.9, 3.44, 1.58], "Si11": [1.53, 1.58, 3.44], "Si13": [1.59, -2.11, 3.54], "O226": [-1.91, -3.99, 0.22], "Si18": [-2.18, -2.23, 3.2], "O219": [0.31, -4.24, 1.55], "Si8": [-2.33, 3.61, 2.46], "Si16": [-2.35, -5.78, 3.38], "Si19": [-0.56, 5.46, 4.89], "Si24": [-4.17, 5.56, 4.87]}}, "change of HSE06's formation energy in a cell of twice the area, eV": -0.01, "higher_forms_without_the_electronic_search": {"r²SCAN": [{"eV_higher": 0.58, "net_spin_moment_mu_B": 1, "new_bonds_angstrom": {"Si1–W237": 2.53, "N133–W237": 2.16, "O201–W237": 1.93, "O210–W237": 1.95, "O225–W237": 1.73}, "broken_bonds_angstrom": {"Si1–O225": 3.02}}]}}, {"charge": "−2", "formation_energy_eV": {"HSE06": 7.57, "HISS": 8.28, "r²SCAN": 6.67}, "in_HSE06": {"net_spin_moment_mu_B": 2, "atoms": [{"atom": "W237", "bonds_angstrom": {"O201": 1.903, "O210": 1.939, "O225": 1.963, "N133": 2.067, "Si1": 2.504}, "iao_charge": 1.31}, {"atom": "Si1", "bonds_angstrom": {"N142": 1.78, "Si13": 2.417, "Si11": 2.44, "W237": 2.504}, "bond_angles_degrees": [97.2, 107.2, 107.8, 111.8, 114.7, 117.7], "iao_charge": 0.37, "iao_charge_in_the_clean_stack": 0.99}, {"atom": "O225", "bonds_angstrom": {"Si9": 1.592, "W237": 1.963}, "bond_angles_degrees": [168.1], "iao_charge": -0.89, "iao_charge_in_the_clean_stack": -0.9}, {"atom": "Si9", "bonds_angstrom": {"O225": 1.592, "O226": 1.624, "O219": 1.647, "Si18": 2.435}, "bond_angles_degrees": [97.6, 105.5, 106.4, 107.1, 116.9, 121.8], "iao_charge": 1.44, "iao_charge_in_the_clean_stack": 1.1}, {"atom": "Si16", "bonds_angstrom": {"Si8": 2.349, "Si24": 2.354, "Si19": 2.367}, "bond_angles_degrees": [97.0, 99.8, 100.7], "iao_charge": -0.3, "iao_charge_in_the_clean_stack": -0.11}], "new_bonds_angstrom": {"Si1–W237": 2.5, "Si9–O225": 1.59, "N133–W237": 2.07, "O201–W237": 1.9, "O210–W237": 1.94, "O225–W237": 1.96}, "broken_bonds_angstrom": {"Si1–O225": 3.12, "Si9–Si16": 3.54}, "largest_move_of_a_host_atom_angstrom": {"within 5 Å": 2.02, "beyond": 0.24}, "hirshfeld_spins": {"W237": 1.42}, "hyperfine_couplings_MHz": [{"atom": "W237", "isotope": "W-183", "isotropic": 7.6, "principal_values": [-6.9, 1.0, 28.7]}, {"atom": "Si1", "isotope": "Si-29", "isotropic": 19.7, "principal_values": [15.3, 19.8, 24.1]}, {"atom": "O201", "isotope": "O-17", "isotropic": -3.1, "principal_values": [-17.6, 3.3, 5.0]}, {"atom": "O225", "isotope": "O-17", "isotropic": -0.1, "principal_values": [-11.2, 5.2, 5.6]}], "localised_orbitals": [{"eV": 0.96, "spin": "up", "filling": 1.0, "share_on_the_near_atoms": 0.77, "largest_shares": {"W237": 0.45, "O225": 0.09, "N133": 0.08}}, {"eV": 1.21, "spin": "up", "filling": 1.0, "share_on_the_near_atoms": 0.86, "largest_shares": {"W237": 0.51, "O201": 0.12}}], "included_correction_for_periodic_images_eV": 0.21, "near_atoms_angstrom": {"W237": [0.06, -0.11, 0.14], "O210": [0.14, -0.78, -1.68], "N133": [0.37, 1.87, -0.39], "O201": [-1.11, 0.44, 1.54], "O225": [-0.51, -1.92, 0.62], "Si1": [1.82, -0.3, 1.91], "Si159": [1.66, 2.12, -1.45], "Si172": [-0.74, 3.1, 0.01], "O228": [2.84, 1.05, -1.12], "Si152": [-0.62, -1.8, -2.64], "Si7": [-2.49, -0.08, 2.2], "N123": [-2.33, 2.73, -0.5], "Si9": [-1.01, -3.26, 1.32], "N142": [3.45, -0.44, 1.2], "O236": [-1.93, -2.51, -2.0], "Si181": [3.75, -0.13, -0.48], "O193": [-3.67, -0.07, 1.01], "O233": [-0.9, 3.45, 1.59], "Si11": [1.53, 1.57, 3.45], "Si13": [1.59, -2.07, 3.53], "Si18": [-2.19, -2.24, 3.19], "O226": [-1.91, -4.04, 0.22], "O219": [0.32, -4.21, 1.54], "Si8": [-2.33, 3.6, 2.47], "Si16": [-2.36, -5.79, 3.39], "Si19": [-0.56, 5.46, 4.89], "Si24": [-4.17, 5.57, 4.89]}}, "change of HSE06's formation energy in a cell of twice the area, eV": -0.05, "higher_forms_without_the_electronic_search": {"r²SCAN": [{"eV_higher": 0.25, "net_spin_moment_mu_B": 0, "new_bonds_angstrom": {"Si1–W237": 2.51, "Si9–O225": 1.61, "N133–W237": 2.07, "O201–W237": 1.83, "O210–W237": 1.9, "O225–W237": 1.94}, "broken_bonds_angstrom": {"Si1–O225": 3.1, "Si9–Si16": 3.51}}]}}], "charges_tried_and_not_held": {"HSE06": {"−3": "an electron lay in the stack's own empty states, wholly or in part"}, "r²SCAN": {"+3": "a hole lay in the stack's own filled states, wholly or in part", "−3": "an electron lay in the stack's own empty states, wholly or in part", "−4": "an electron lay in the stack's own empty states, wholly or in part"}}, "agreement_of_the_functionals": {"formation_energies_of_one_sign": "5 of 5"}, "run_times": ["r²SCAN relaxation in our DFT code, 44 runs (236 atoms): 60 to 676 s each on 16 vCPUs (AMD EPYC, Intel Xeon, Intel Xeon 6975P-C).", "search of the defect's forms with the learned potential PET-MAD, 2 runs (236 atoms): 587 to 750 s each on 16 vCPUs (AMD EPYC).", "r²SCAN single point with a search for lower states in our DFT code, 8 runs (236 atoms): 93 to 1,480 s each on 16 vCPUs (AMD EPYC, Intel Xeon).", "r²SCAN rough single points on the proposed forms in our DFT code, 6 runs (236 atoms): 76 to 228 s each on 16 vCPUs (AMD EPYC, Intel Xeon).", "relaxations with a learned potential, and not DFT, 9 runs (236 atoms): 6 to 18 s each on one shared H100.", "r²SCAN single point with a search for lower states in our DFT code (236 atoms): 35 s on one H100.", "HSE06 relaxation in our DFT code (236 atoms): 245 s on 16 vCPUs (AMD EPYC).", "HSE06 single point with a search for lower states in our DFT code (236 atoms): 29 s on one H200.", "HSE06 relaxation in our DFT code, 14 runs (236 to 472 atoms): 19 to 81 s each on one H100.", "HSE06 single point with a search for lower states in our DFT code, 9 runs (236 atoms): 40 to 116 s each on one H100.", "HISS single point with a search for lower states in our DFT code, 5 runs (236 atoms): 67 to 134 s each on one H100.", "HISS single point with a search for lower states in our DFT code (236 atoms): 48 s on one H200.", "TASK single point with a search for lower states in our DFT code, 5 runs (236 atoms): 15 to 29 s each on one H100.", "TASK single point with a search for lower states in our DFT code (236 atoms): 90 s on 16 vCPUs (AMD EPYC).", "r²SCAN relaxation in our DFT code (236 atoms): 11 s on one H100.", "HSE06 relaxation in our DFT code (472 atoms): 36 s on one H200."]}